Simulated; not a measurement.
{"formula": "BiAlIrO6", "space_group": "P-31c", "property": "surface energy and work function", "of": {"face": "(1 0 -1 0)", "termination": "half a plane of Bi2O4, with AlIr at 1.46 Å beneath it as cut"}, "method": {"name": "r²SCAN on a slab", "program": "dft", "known_error": "In our r²SCAN tests on four faces of Fe and Ni, work functions were 0.25 to 1.0 eV too low, and Fe's mean surface energy matched measurement; other magnets' are untested."}, "notes": ["The slab was started in the crystal's magnetic order, and no other was tried at the face.", "The surface stress is rough: in our test on one face of a metal, it went from 0.8 to 1.9 N/m with the mesh and the thickness.", "The moments are sizes, for each element's outermost atoms, however deep those lie. Each is within a sphere whose radius is about 0.4 of its atom's shortest bond, so a change in that bond at the face changes the value by that alone.", "The cut leaves half of one plane on each side, and a face that ends in a whole plane can have very different values.", "The cut breaks 8.0 Bi–O (2.34 to 2.35 Å), 4.0 Al–O (1.90 Å) and 4.0 Ir–O (1.93 Å) bonds per nm², for the two new faces together.", "The slab is bare and stoichiometric. A learned potential (PET-OMat) chose its cut and starting positions, from which r²SCAN relaxed it. A reconstruction may have been missed, and no other thickness was tried.", "The values leave out spin–orbit coupling.", "The remaining notes are on the crystal's structure and ground state.", "The magnetic orders were compared without spin–orbit coupling, which is strong on Ir, and can change which is lowest.", "r²SCAN can choose the wrong magnetic order, or give one to a crystal that really has none."], "caution": "The crystal's structure or ground state is in some doubt; see the notes after the results.", "structure": {"cell": {"a": 5.059, "c": 9.834}, "sites": [["Bi", "2b", 0, 0, 0], ["Al", "2c", "1/3", "2/3", 0.25], ["Ir", "2d", "2/3", "1/3", 0.25], ["O", "12i", 0.0043, 0.3724, 0.1434]], "relaxed_in": "r²SCAN", "starting_structure": "a calculated one from the Alexandria database", "slab": {"atoms": 72, "thickness_A": 17.5, "surface_cell": {"a": 5.06, "b": 9.83, "gamma": 90.0}}}, "values": {"surface_energy_J_per_m2": 0.96, "work_function_eV": 5.58, "tensile_surface_stress_averaged_over_directions_N_per_m": -0.7, "outer_atoms_move_out_from_slab_middle_A": {"O": {"least": -0.16, "greatest": 0.14}, "Bi": -0.14}, "moment_within_spheres_of_topmost_atoms_μB": {"Ir": 0.24}, "their_moment_within_spheres_in_the_crystal_μB": {"Ir": 1.01}}, "ground_state": {"method": "r²SCAN", "program": "dft", "energy_above_hull_meV_per_atom": 24, "magnetic_order": "antiferromagnetic"}, "notes_on_the_results": {"notes": ["Another cut of this face gives 1.0 J/m².", "The remaining notes are on the crystal's structure and ground state.", "Without a U, the gap in r²SCAN of a compound with moments on an open d shell can be several times too narrow."]}, "run_times": {"this_property": ["The learned potential PET-OMat, first guess at the structure, which DFT may not use (36 atoms): 12 s on 4 vCPUs (Intel Xeon).", "The learned potential PET-OMat, screening and relaxations of candidate slabs, 4 runs: from 2.0 min (at most 96 atoms, 1 face) to 15 min (at most 200 atoms, 9 faces) on 16 vCPUs (AMD EPYC), summing to 24 min.", "r²SCAN relaxation in a fixed cell, 4 runs (72 atoms, spin-polarised, cell with vacuum): from 3.7 min to 7.2 min (both of those: 32 k-points, 8 steps) on 16 vCPUs (AMD EPYC), summing to 21 min.", "r²SCAN single point, 7 runs (spin-polarised): from 81 s (36 atoms, 539 k-points) to 5.7 min (72 atoms, 66 k-points, cell with vacuum) on 16 vCPUs (AMD EPYC), summing to 25 min.", "r²SCAN single point with band energies (72 atoms, 66 k-points, bands at 22 k-points, spin-polarised, cell with vacuum): 5.7 min on 16 vCPUs (AMD EPYC).", "Together these used 20 vCPU-hours.", "These runs were for 4 cuts of its faces together."]}}